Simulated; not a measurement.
{"formula": "WRh2Pt2", "space_group": "C2/m", "property": "relaxed structure and formation energy", "method": {"name": "r²SCAN", "program": "dft", "known_error": "On alloys and other crystals with few anions or none in our tests, it missed measured formation enthalpies by 0.05 eV per atom and volumes by 1.5% on average. Its competing phases and elements may have used any of our builds. Put on one zero, their energies agreed within 0.13 meV per atom in nine of ten, but about one magnetic run in fifty ended in another state."}, "notes": ["A learned potential took the relaxation's first steps, and DFT finished it. No distortion of lower symmetry was looked for, except any that an order of spins or orbitals brings, so the crystal may be unstable against one.", "The values with spin–orbit coupling rest on a further run, with no atom moved. All the others leave it out.", "The hull is built from a list of measured and predicted phases of these elements, in the same method. Most of those were relaxed by a learned potential and then loosely by DFT, which in a few left the potential's cell as it was.", "In our tests the cohesive energies of 22 transition metals missed by 0.4 eV per atom on average, and a compound carries its elements' errors in proportion.", "The states at the Fermi level are averaged over about 0.1 eV.", "The formation energy is relative to bcc W, fcc Rh and fcc Pt.", "Our list of phases has no other structure of this formula, so none was compared."], "structure": {"cell": {"a": 8.67, "b": 3.864, "c": 6.144, "beta": 134.65}, "sites": [["W", "2a", 0, 0, 0], ["Rh", "4i", 0.3927, 0, 0.1865], ["Pt", "4i", 0.2035, 0, 0.6027]], "relaxed_in": "r²SCAN", "before_relaxation": {"source": "a calculated one from the Alexandria database", "space_group": "C2/m", "cell": {"a": 8.749, "b": 3.898, "c": 6.196, "beta": 134.7}, "sites": [["W", "2a", 0, 0, 0], ["Rh", "4i", 0.3932, 0, 0.1876], ["Pt", "4i", 0.2039, 0, 0.6028]]}}, "values": {"formation_energy_eV_per_atom": -0.222, "energy_above_hull_meV_per_atom": 49, "cohesive_energy_eV_per_atom": 6.26, "band_gap_eV": 0.0, "states_at_fermi_level_per_eV_per_atom": 1.07, "unenhanced_sommerfeld_coefficient_mJ_per_K2_per_mol_of_atoms": 2.53, "density_g_per_cm3": 17.69, "volume_Å3_per_atom": 14.64, "magnetic_order": "none", "formation_energy_with_spin_orbit_eV_per_atom": -0.215, "band_gap_with_spin_orbit_eV": 0.0, "states_at_fermi_level_with_spin_orbit_per_eV_per_atom": 1.03, "dimensions_of_bonding": 3, "is_polar": false, "nearest_neighbours_Å": {"Rh–Rh": 2.67, "Rh–Pt": 2.7, "W–Rh": 2.72}, "neighbours": {"W": "6 Rh at 2.72 Å and 6 Pt (4 at 2.73 and 2 at 2.76 Å) [cuboctahedron]", "Rh": "3 Rh (2 at 2.67 and 1 at 2.87 Å), 6 Pt at 2.70 to 2.80 Å and 3 W at 2.72 Å [cuboctahedron]", "Pt": "6 Rh at 2.70 to 2.80 Å, 3 Pt (2 at 2.72 and 1 at 2.79 Å) and 3 W (2 at 2.73 and 1 at 2.76 Å) [cuboctahedron]"}, "shortest_distances_of_other_pairs_Å": {"W–W": 3.86}, "lowest_mixture_of_other_formulas": [{"formula": "WRh2Pt6", "space_group": "P4_2/mnm", "share_of_atoms": 0.36, "formation_energy_eV_per_atom": -0.237, "structure_is_by_analogy": true}, {"formula": "WRhPt2", "space_group": "Pmmn", "share_of_atoms": 0.32, "formation_energy_eV_per_atom": -0.3, "structure_is_from": "Alexandria"}, {"formula": "WRh3", "space_group": "P6_3/mmc", "share_of_atoms": 0.32, "formation_energy_eV_per_atom": -0.28, "structure_is_from": "the Materials Project"}], "energy_above_that_mixture_meV_per_atom": 49}, "notes_on_the_results": {"notes": ["No lower state came from starting with parallel or opposed spins. The first, coarse run had moments, which died in the relaxation."]}, "run_times": {"relaxation_and_ground_state": ["The learned potential PET-MAD, first guess at the structure, which DFT may not use (5 atoms): 13 s on 4 vCPUs (Intel Xeon).", "r²SCAN single point, 14 runs (5 atoms): from 9 s (486 k-points, light settings) to 38 s (486 k-points, spin-polarised, light settings) on 4 vCPUs (Intel Xeon), summing to 4.4 min.", "r²SCAN single point, 4 runs (10 atoms, spin-polarised, light settings): from 7 s (243 k-points) to 32 s (240 k-points) on 16 vCPUs, summing to 56 s.", "r²SCAN relaxation, 3 runs (5 atoms): from 8 s (1,215 k-points, 4 steps) to 30 s (500 k-points, spin-polarised, 6 steps) on 16 vCPUs, summing to 49 s.", "r²SCAN single point with band energies (5 atoms, 640 k-points, bands at 807 k-points): 6 s on 16 vCPUs (AMD EPYC).", "r²SCAN single point with density of states (5 atoms, 300 k-points, 2,400-point k-mesh for the density of states): 9 s on 16 vCPUs (AMD EPYC).", "r²SCAN+SOC single point with density of states (5 atoms, 300 k-points, 2,400-point k-mesh for the density of states): 22 s on 16 vCPUs (AMD EPYC).", "Together these used 56 vCPU-minutes."]}}